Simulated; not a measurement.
{"material": "amorphous B₆₈H₃₂ at 1.877 g/cm³", "family": "covalent amorphous films", "design": {"base": "B", "second": "H", "second_percent": 32, "third": null, "third_percent": 0, "fourth": null, "fourth_percent": 0, "packing": 92}, "nominal_atomic_percent": {"B": 68.0, "H": 32.0}, "method": "One cell of this glass, which learned potentials quenched from the melt and DFT then relaxed. One cell's values scatter about the glass's. Springs hindered gas molecules from forming while it was hot, and where there is Si they also hinder any O from bonding to C or H. The density is an input. So fast a quench leaves far more dangling bonds than a real film has, and the composition may really crystallise or unmix. VASP then calculated the cells in r²SCAN+rVV10 at one k-point, without spin. A cell counts as relaxed if no force is over 0.15 eV/Å. A learned potential proposes how the ions follow a strain or a field, and directions in which it slides are pinned. That can leave one cell's modulus a fifth too high. The moduli are Voigt's averages, an upper bound. Neighbours are counted within 0.4 Å of the sum of their covalent radii but not across four-membered rings, and their means are over the atoms other than hydrogen. The mean bond length averages each kind of bond's median, and leaves out bonds to hydrogen. The formation energy is from the elements' crystals and molecules, whose runs had their own cutoff and k-meshes, with no correction. The electrons' responses are plain r²SCAN's. The spectrum is of independent electrons on a finer mesh, with the empty bands raised by HSE06's shift. The index is at 633 nm, from ε∞ in a finite field, with that spectrum's dispersion. A defect's absorption can pull a cell's index below √ε∞.", "check_against_measurements": {"summary": "Against measurements on deposited films, at their measured densities, this method's mean error, and its root-mean-square error in a change, were: Young's modulus 15% high and 31% (9 cases, and 4 with no value); index 31% high and 76% (10 cases, and 7 with no value); dielectric constant κ 4% low and 23% (13 cases, and 1 with no value). Over amorphous materials of all sorts, they were 1% high and 2% for 50 bond lengths, and 1% high and 13% for 53 coordination numbers. The index did no better than predicting no change. No formation energy or thermal conductivity was compared.", "properties": {"Young's modulus": {"bar": "missed, with an error in a change of 31%, against a bar of 22% and 143% for predicting no change", "least_change_taken_as_resolved": "37%"}, "dielectric constant κ": {"bar": "missed, with an error in a change of 23%, against a bar of 15% and 40% for predicting no change", "least_change_taken_as_resolved": "27%"}, "mean bond length": {"bar": "missed, with an error in a change of 2.7% among films, against a bar of 2% and 22% for predicting no change", "least_change_taken_as_resolved": "4%"}, "mean coordination number": {"bar": "missed, with an error in a change of 13% (15% among films), against a bar of 10% and 69% for predicting no change", "least_change_taken_as_resolved": "17%"}}, "failed": {"refractive index": "an error in a change of 76%, against a bar of 3.5% and 18% for predicting no change"}}, "atoms_in_the_cell": {"B": 87, "H": 41}, "density_g_per_cm3": 1.877, "youngs_modulus_gpa": 171.02, "mean_coordination": 6.195, "mean_bond_length_angstrom": 1.781, "formation_energy_ev_per_atom": 0.092, "pressure_gpa": 8.853, "bulk_modulus_gpa": 110.542, "shear_modulus_gpa": 68.84, "failures": [], "structure_from_the_learned_potential": {"cubic_cell_side_angstrom": 9.541, "positions_angstrom": {"B": [[8.63, 7.513, 2.455], [6.973, 4.792, 1.469], [5.69, 5.08, 8.136], [8.381, 6.036, 9.52], [7.946, 5.893, 4.551], [3.414, 3.337, 7.669], [5.547, 6.936, 5.895], [8.978, 6.934, 5.42], [5.469, 2.486, 9.417], [4.896, 1.852, 2.863], [4.98, 3.844, 7.011], [6.561, 6.27, 7.102], [5.967, 7.298, 8.681], [6.489, 7.946, 7.242], [5.476, 8.882, 6.305], [8.173, 8.944, 9.524], [3.887, 5.006, 7.843], [5.987, 4.193, 0.11], [2.766, 0.541, 6.369], [0.738, 7.615, 2.211], [1.26, 7.739, 9.008], [2.517, 9.524, 4.693], [4.282, 4.335, 4.08], [2.701, 8.377, 5.936], [4.588, 3.183, 5.356], [7.687, 0.032, 4.559], [6.041, 0.211, 4.986], [5.808, 7.572, 1.082], [3.345, 1.432, 5.058], [4.425, 3.582, 0.732], [1.484, 6.819, 0.917], [1.474, 2.943, 4.094], [5.642, 4.367, 5.354], [6.291, 3.333, 8.104], [7.279, 9.344, 6.367], [5.239, 8.239, 4.671], [8.081, 7.705, 4.037], [3.743, 2.438, 9.139], [0.709, 2.092, 1.383], [9.496, 6.139, 1.538], [0.266, 2.007, 4.774], [7.522, 1.954, 2.328], [6.552, 5.648, 5.456], [0.999, 4.574, 3.776], [7.511, 8.3, 1.401], [3.567, 8.215, 4.339], [0.301, 9.133, 9.297], [7.404, 7.409, 9.502], [9.069, 1.198, 2.229], [7.65, 6.511, 1.434], [9.241, 8.959, 1.477], [4.492, 3.515, 2.624], [6.126, 9.008, 2.04], [4.873, 2.258, 7.77], [0.062, 3.622, 1.104], [9.004, 7.621, 8.65], [5.308, 4.775, 1.664], [5.66, 3.117, 3.932], [6.155, 6.104, 2.365], [4.629, 6.363, 1.474], [4.515, 5.237, 9.51], [0.035, 4.683, 2.386], [8.061, 3.723, 2.08], [8.569, 2.285, 1.009], [8.699, 8.601, 5.518], [0.374, 3.702, 5.131], [3.995, 0.41, 3.757], [8.643, 4.467, 3.914], [8.047, 5.803, 6.327], [3.17, 4.125, 9.195], [4.548, 7.12, 9.496], [6.417, 6.818, 4.029], [7.36, 3.071, 3.628], [3.936, 9.023, 7.056], [8.147, 7.526, 6.847], [1.353, 3.472, 2.375], [4.165, 7.666, 5.916], [5.021, 1.589, 4.728], [0.485, 6.25, 9.207], [4.518, 1.052, 6.594], [8.307, 1.478, 3.881], [6.533, 8.624, 3.64], [8.385, 2.927, 4.955], [6.078, 1.21, 1.752], [0.957, 1.755, 3.05], [4.656, 0.304, 2.111], [1.417, 8.565, 0.963]], "H": [[3.524, 7.634, 9.314], [8.608, 4.922, 6.855], [3.299, 5.853, 7.271], [2.471, 3.088, 7.006], [2.407, 3.762, 1.939], [0.495, 0.564, 8.656], [2.318, 9.259, 1.232], [0.544, 1.278, 5.641], [3.88, 0.27, 1.229], [2.566, 2.447, 4.618], [2.001, 7.774, 8.11], [0.268, 4.03, 0.031], [7.386, 3.108, 7.741], [3.47, 3.759, 4.89], [1.455, 9.407, 4.243], [3.697, 2.5, 2.554], [1.782, 7.72, 6.229], [3.079, 1.523, 9.454], [7.78, 2.857, 5.971], [8.13, 5.078, 8.9], [2.383, 6.135, 1.177], [8.186, 2.083, 9.46], [3.737, 6.565, 2.198], [9.109, 0.004, 2.594], [3.921, 8.959, 8.224], [0.18, 9.128, 5.744], [9.252, 7.805, 7.437], [2.082, 4.348, 9.527], [4.088, 5.489, 4.203], [7.549, 0.264, 9.028], [0.592, 6.722, 5.402], [1.642, 5.544, 3.991], [6.047, 1.467, 0.41], [3.208, 7.441, 3.534], [1.932, 0.978, 7.08], [1.469, 1.626, 0.634], [0.828, 5.419, 8.448], [1.23, 7.641, 3.276], [0.686, 4.105, 6.193], [7.548, 0.72, 7.064], [1.812, 0.969, 2.875]]}}, "structure_relaxed_by_dft": {"cubic_cell_side_angstrom": 9.541, "positions_angstrom": {"B": [[8.666, 7.56, 2.485], [6.968, 4.791, 1.457], [5.733, 5.029, 8.073], [8.363, 6.093, 9.51], [7.981, 5.932, 4.541], [3.432, 3.316, 7.653], [5.511, 6.919, 5.951], [8.975, 6.972, 5.467], [5.471, 2.45, 9.424], [4.856, 1.787, 2.872], [5.037, 3.793, 6.983], [6.584, 6.216, 7.097], [5.897, 7.613, 8.834], [6.413, 7.895, 7.306], [5.436, 8.855, 6.345], [8.18, 8.994, 0.021], [3.92, 4.989, 7.813], [6.012, 4.174, 0.076], [2.716, 0.497, 6.364], [0.762, 7.62, 2.215], [1.268, 7.732, 9.001], [2.451, 9.513, 4.635], [4.288, 4.323, 4.034], [2.633, 8.346, 5.879], [4.669, 3.189, 5.352], [7.674, 0.046, 4.658], [6.025, 0.226, 5.055], [5.883, 7.546, 1.085], [3.274, 1.39, 5.044], [4.426, 3.59, 0.718], [1.505, 6.833, 0.9], [1.523, 2.974, 4.048], [5.916, 4.219, 5.148], [6.3, 3.273, 8.105], [7.2, 9.349, 6.402], [5.182, 8.266, 4.665], [8.097, 7.742, 4.054], [3.732, 2.43, 9.15], [0.693, 2.126, 1.349], [9.506, 6.17, 1.523], [0.311, 2.003, 4.662], [7.518, 1.973, 2.413], [6.548, 5.671, 5.398], [1.004, 4.627, 3.731], [7.511, 8.332, 1.483], [3.52, 8.182, 4.334], [0.292, 9.154, 9.309], [7.388, 7.505, 0.001], [9.13, 1.251, 2.351], [7.615, 6.548, 1.438], [9.305, 8.978, 1.509], [4.433, 3.487, 2.604], [6.107, 8.987, 2.074], [4.855, 2.203, 7.783], [9.529, 3.64, 1.075], [8.985, 7.63, 8.694], [5.311, 4.779, 1.601], [5.611, 3.061, 3.877], [6.157, 6.077, 2.346], [4.627, 6.333, 1.458], [4.535, 5.233, 9.474], [0.031, 4.71, 2.347], [8.041, 3.717, 2.069], [8.554, 2.269, 1.056], [8.684, 8.633, 5.628], [0.442, 3.727, 5.099], [3.961, 0.377, 3.784], [8.711, 4.502, 3.953], [8.053, 5.766, 6.282], [3.162, 4.129, 9.149], [4.481, 7.202, 0.044], [6.448, 6.813, 3.991], [7.387, 3.145, 3.69], [3.839, 8.93, 7.052], [8.076, 7.443, 6.892], [1.37, 3.544, 2.288], [4.108, 7.607, 5.894], [4.974, 1.585, 4.713], [0.454, 6.246, 9.219], [4.445, 0.946, 6.701], [8.263, 1.496, 3.963], [6.509, 8.613, 3.712], [8.438, 2.942, 4.968], [6.13, 1.176, 1.801], [1.166, 1.845, 2.927], [4.666, 0.296, 2.067], [1.455, 8.572, 0.934]], "H": [[3.454, 7.73, 9.517], [8.61, 4.868, 6.795], [3.301, 5.806, 7.23], [2.506, 3.061, 6.969], [2.396, 3.904, 1.845], [0.471, 0.568, 8.637], [2.356, 9.271, 1.203], [0.629, 1.243, 5.491], [3.947, 0.319, 1.139], [2.578, 2.464, 4.708], [1.994, 7.784, 8.088], [0.089, 4.031, 9.516], [7.409, 3.026, 7.787], [3.567, 3.814, 5.008], [1.39, 9.412, 4.15], [3.656, 2.476, 2.556], [1.751, 7.646, 6.198], [3.046, 1.536, 9.479], [7.933, 2.872, 6.041], [8.05, 5.162, 8.877], [2.412, 6.143, 1.114], [8.156, 1.994, 9.531], [3.698, 6.456, 2.162], [9.26, 0.045, 2.642], [3.771, 8.841, 8.215], [0.142, 9.15, 5.987], [9.193, 7.683, 7.467], [2.06, 4.357, 9.442], [4.208, 5.49, 4.162], [7.554, 0.313, 9.07], [0.587, 6.738, 5.509], [1.664, 5.588, 3.959], [6.061, 1.458, 0.424], [3.204, 7.404, 3.509], [1.867, 0.952, 7.052], [1.367, 1.62, 0.545], [0.788, 5.445, 8.414], [1.297, 7.641, 3.259], [0.791, 4.079, 6.175], [7.456, 0.694, 7.147], [2.059, 1.099, 2.764]]}}, "run_times": ["melt and quenches on learned NEPs in LAMMPS, and an anneal on PET-MAD-S 1.6, 6 runs (128 atoms): 6,451 to 11,211 s each on 4 vCPUs (AMD EPYC).", "r²SCAN+rVV10 relaxation in VASP, 3 runs (128 atoms): 349 to 990 s each on 16 vCPUs (AMD EPYC, Intel Xeon).", "r²SCAN response to a field in VASP, 2 runs (128 atoms): 824 to 919 s each on 16 vCPUs (AMD EPYC).", "r²SCAN+rVV10 force constants in VASP, 2 runs (128 atoms): 437 to 545 s each on 16 vCPUs (AMD EPYC, Intel Xeon).", "r²SCAN+rVV10 elastic constants in VASP, 3 runs (128 atoms): 683 to 773 s each on 16 vCPUs (AMD EPYC, Intel Xeon).", "HSE06 levels in VASP, 2 runs (128 atoms): 49 to 61 s each on 16 vCPUs (Intel Xeon).", "r²SCAN optical spectrum in VASP, 2 runs (128 atoms): 219 to 251 s each on 16 vCPUs (AMD EPYC)."]}